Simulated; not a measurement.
{"formula": "La6Ir2SeS3", "space_group": "C2/m", "property": "orbital make-up of the electronic states", "method": {"name": "r²SCAN+rVV10, with Löwdin's projections of the states", "program": "our DFT code", "known_error": "In our tests on 61 crystals, our DFT code and VASP agreed within 0.05 eV on a centre and 1 point on a share nine times in ten, but another choice of orbitals often changes a share by 10 to 60% of itself, and typically moves a centre by 0.1 eV, or by 0.3 for an early metal's d and 0.7 for a metal's p."}, "notes": ["Our DFT code projects the states on free atoms' orbitals, made orthogonal by Löwdin's method, and our own script averages over energy, so counts and shares are approximate.", "A shell's centre is the mean energy of the middle 80% of its filled states, over all its element's atoms, and its marks are the means around their 10% and 90% points. Its count includes its share of the bonds, so a formally empty shell has one too.", "Energies are from the Fermi level, and states are counted down to −12 eV, or −17 for La 5d, Se 4p and S 3p. A shell may have gaps between its marks, so its centre is a mean and needn't be a level. Weight in a distant band can pull a mark far out, and the centre too.", "Densities of states are of both spins, and are converged to about 5%, except beside narrow peaks and in dips. Those at the Fermi level are averaged over about 0.1 eV, so beside a steep edge they take in its tail.", "The rest of the states lies in shells that aren't named, such as most elements' outer s, or in no orbital, as between the atoms. Most metals' empty p shells aren't projected on, so their neighbours' counts and shares take in part of that weight.", "The d shell of La is wide enough to take in part of the neighbours' states, so its weight in the filled states and at the Fermi level can be too high.", "The f shell of La is empty in the free atom, so its count is mixed in from other states, and its weight in the filled states and at the Fermi level depends much on the projection.", "These states are calculated without spin–orbit coupling, which would split Ir 5d and Se 4p."], "values": {"filled_shells": {"La 5d": {"electrons_per_atom": 2.0, "centre_eV": -3.11, "lower_mark_eV": null, "upper_mark_eV": -0.3}, "La 4f": {"electrons_per_atom": 0.2, "centre_eV": -2.59, "lower_mark_eV": -4.1, "upper_mark_eV": -0.4}, "Ir 5d": {"electrons_per_atom": 8.0, "centre_eV": -2.67, "lower_mark_eV": -3.5, "upper_mark_eV": -2.2}, "Se 4p": {"electrons_per_atom": 4.5, "centre_eV": -4.14, "lower_mark_eV": -5.0, "upper_mark_eV": -3.3}, "S 3p": {"electrons_per_atom": 4.6, "centre_eV": -4.21, "lower_mark_eV": -4.9, "upper_mark_eV": -3.0}}, "states_at_the_fermi_level_per_eV_per_atom": 0.57, "mean_states_per_eV_per_atom_in_ranges_from_the_fermi_level": {"−1.5 to 0 eV": 0.22, "−0.3 to 0 eV": 0.49, "0 to 0.3 eV": 0.57, "0 to 1.5 eV": 0.78}, "shares_at_the_fermi_level_percent": {"La 5d": 69, "La 4f": 8, "S 3p": 5, "Ir 5d": 4, "Se 4p": 1, "the rest": 14}, "states_at_the_fermi_level_per_eV_per_atom_of_its_element": {"La 5d": 0.79, "La 4f": 0.088, "Ir 5d": 0.15, "Se 4p": 0.048, "S 3p": 0.1}}, "structure": {"cell": {"a": 18.453, "b": 4.15, "c": 8.62, "beta": 104.81}, "sites": [["La", "4i", 0.1712, 0, 0.5775], ["La", "4i", 0.172, 0, 0.1032], ["La", "4i", 0.492, 0, 0.737], ["Ir", "4i", 0.333, 0, 0.667], ["Se", "2a", 0, 0, 0], ["S", "2c", 0, 0, 0.5], ["S", "4i", 0.3405, 0, 0.1615]], "relaxed_in": "r²SCAN+rVV10", "starting_structure": "a calculated one from the Alexandria database"}, "ground_state": {"method": "r²SCAN+rVV10", "program": "our DFT code", "energy_above_hull_meV_per_atom": 29, "magnetic_order": "none"}, "notes_on_the_results": {"notes": ["Part of La 5d lies far down, among the s bands, which pull its lower mark down to −7.1 eV, so that isn't given as a value.", "Within 1.5 eV of the Fermi level the density of states, per eV and atom and averaged over about 0.1 eV, is highest (1.07) at +1.15 eV. Unaveraged, it is under 0.002, as in a gap or a very light band, from about −1.97 to −0.92 eV."]}, "run_times": {"this_property": ["Our DFT code, r²SCAN+rVV10 single point with density of states (12 atoms, 405 k-points, 2,048-point k-mesh for the density of states): 86 s on 16 vCPUs (AMD EPYC)."]}}